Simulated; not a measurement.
{"material": "amorphous B₅₈Si₄₂ oxynitride with 7% N", "nominal_atomic_percent": {"B": 21.87, "N": 4.36, "O": 57.93, "Si": 15.84}, "how_its_cells_were_made": "The learned potential PET-MAD-S 1.6 cooled 6 melts of about 101 atoms (starting temperature 4000 to 4500 K) at 110 to 120 K/ps, with its pressure corrected to DFT's, to 45% of their starting temperature, and then to 300 K in a few ps. VASP, in r²SCAN+rVV10 without spin, then relaxed each glass's atoms and volume at 0 K. Springs kept the hot anions from pairing. So fast a quench leaves more disorder than a real glass has, and the composition may really crystallise or unmix.", "cell": "Number 5 of 6. One cell's values scatter about the glass's.", "atoms_in_the_cell": {"B": 22, "N": 4, "O": 59, "Si": 16}, "structure": {"method": "A learned potential's quench, last relaxed in r²SCAN+rVV10 by our DFT code.", "cubic_cell_side_angstrom": 11.248, "positions_angstrom": {"B": [[3.05, 6.01, 1.62], [0.35, 2.36, 5.37], [4.95, 1.21, 11.16], [6.35, 10.09, 5.38], [5.33, 4.57, 5.09], [7.34, 0.97, 5.79], [6.93, 8.76, 9.61], [10.36, 0.38, 2.42], [0.1, 5.21, 7.78], [4.09, 4.32, 2.94], [8.3, 4.83, 9.8], [3.86, 5.83, 10.51], [0.85, 7.15, 6.48], [10.72, 9.15, 11.22], [2.39, 1.43, 4.49], [8.9, 8.95, 11.12], [6.85, 6.56, 5.14], [9.08, 4.53, 7.54], [4.8, 3.73, 7.47], [6.81, 8.48, 3.54], [8.63, 3.54, 2.51], [0.65, 6.72, 1.89]], "N": [[7.51, 9.0, 10.92], [10.19, 2.05, 5.55], [9.76, 9.09, 1.06], [6.93, 11.21, 1.36]], "O": [[7.02, 6.76, 6.47], [3.57, 6.19, 9.2], [7.65, 8.17, 8.62], [7.36, 7.47, 4.25], [9.06, 3.77, 3.77], [1.89, 1.51, 8.22], [10.55, 10.57, 5.85], [1.17, 5.25, 8.62], [0.47, 7.94, 2.47], [1.42, 7.79, 9.32], [1.06, 3.09, 6.3], [6.66, 9.39, 6.49], [3.46, 3.45, 7.43], [7.5, 2.21, 5.23], [2.14, 7.05, 6.98], [4.44, 3.99, 4.23], [5.51, 3.51, 8.61], [0.8, 9.39, 11.24], [9.81, 8.86, 3.97], [5.03, 0.26, 10.18], [7.75, 2.51, 2.2], [8.71, 4.31, 6.25], [1.76, 1.89, 1.2], [7.29, 4.27, 10.51], [1.01, 10.39, 8.82], [6.28, 0.22, 5.4], [9.13, 8.42, 6.48], [5.06, 9.42, 0.62], [4.16, 0.97, 1.0], [9.05, 4.36, 1.53], [8.14, 4.91, 8.44], [8.3, 0.48, 6.64], [1.82, 6.07, 2.19], [6.14, 9.53, 4.15], [11.21, 3.59, 0.27], [2.95, 1.43, 5.74], [3.1, 1.09, 3.39], [6.97, 8.51, 2.21], [10.36, 4.3, 7.97], [11.22, 10.61, 2.62], [3.15, 9.62, 10.07], [1.05, 1.78, 4.34], [4.08, 5.59, 2.42], [5.56, 2.42, 11.01], [10.95, 6.15, 1.09], [11.18, 6.15, 6.78], [10.48, 1.38, 1.49], [5.62, 9.09, 9.34], [3.16, 6.39, 0.29], [10.55, 0.89, 7.96], [5.45, 4.22, 6.39], [9.45, 5.27, 10.4], [0.44, 8.22, 5.76], [3.65, 3.34, 2.11], [9.12, 0.39, 3.07], [0.33, 1.24, 10.33], [4.81, 4.9, 10.76], [6.18, 5.51, 4.58], [9.9, 8.95, 10.12]], "Si": [[7.62, 8.19, 7.01], [5.79, 3.76, 10.17], [6.62, 9.6, 1.06], [10.57, 9.08, 2.56], [2.14, 6.57, 8.55], [0.63, 0.71, 8.84], [10.2, 4.84, 0.52], [1.62, 9.29, 9.83], [4.68, 9.93, 10.38], [0.35, 2.04, 0.48], [3.18, 1.81, 1.94], [9.91, 0.65, 6.5], [10.28, 9.0, 5.52], [8.88, 3.09, 5.22], [7.86, 0.92, 2.19], [2.38, 2.38, 6.95]]}}, "density": {"method": "The volume that VASP's r²SCAN+rVV10 gave after the learned potential's quench.", "known_error": "It was 4% from the measured density (root mean square) in 45 oxide glasses and dense films.", "g_per_cm3": 1.97}, "thermal_conductivity": {"method": "Calculated by the harmonic theory of Allen and Feldman, in r²SCAN+rVV10 without spin, by our plane-wave PAW DFT code. That relaxed the cell's atoms again at its volume, to 0.003 eV/Å, and found its force constants by perturbation theory, at 500 eV and Γ. They were interpolated to 4×4×4 wavevectors, with the long-ranged forces of the Born charges. A mode's diffusivity sums its couplings to the others by the heat flux, and we gave that sum's delta function a Gaussian's standard deviation of 1.9 meV, which is four spacings of the lower half of the modes. The modes have Bose–Einstein statistics, and the structure is frozen at every temperature. Anharmonicity, the long free paths of sound waves, any electrons' heat and a film's interfaces are left out.", "known_error": "It usually reads low, and it failed its check on films. For about 55 bulk oxide glasses at room temperature, it gave a median 0.8 of the measured value, and 0.65 to 1.1 for eight in ten. About a quarter of those were measured as diffusivities, which we multiplied by our own heat capacities. For 19 oxide and nitride films the median was 0.8 too, but that range was 0.5 to 1.6, and it predicted the changes between one laboratory's films no better than assuming none. In–Zn and In–Ga–Zn oxides read 0.45 to 0.75, and no oxide of Hf or Zr could be checked. Other temperatures are nearly unchecked, and the cold values can be much lower still, as Si₃N₄'s was at 100 K.", "at_300_k_w_per_m_k": 0.68, "along_x_y_and_z_at_300_k_w_per_m_k": [0.615, 0.548, 0.876], "by_temperature_w_per_m_k": {"100 K": 0.345, "150 K": 0.467, "200 K": 0.557, "250 K": 0.626, "300 K": 0.68, "400 K": 0.76, "500 K": 0.816, "600 K": 0.855}}, "dielectric_response": {"method": "Perturbation theory in r²SCAN+rVV10 by our DFT code, on a shifted 2×2×2 mesh, with the ions' part from the harmonic modes at Γ. One soft mode can dominate that part in a cell.", "known_error": "These weren't themselves checked against measurements. In 356 oxide cells both constants were a median 2% above those of a method in VASP, whose static constant erred by about 25% against measured oxides. That one was 1.6 to 1.8 times too high for five of nine films with much La or Zr, and only 0.4 to 0.6 of the four highest measured constants, those of Nb₂O₅, SrTa₂O₆, LaLuO₃ and a bismuth borate.", "electronic_dielectric_constant": 2.16, "static_dielectric_constant": 3.52, "mean_born_charges_e": {"B": 2.16, "N": -1.78, "O": -1.56, "Si": 3.22}}, "run_times": ["r²SCAN+rVV10 relaxation, perturbation theory with a field and Allen–Feldman sums in our DFT code (101 atoms): 483 s on 16 vCPUs (AMD EPYC)."]}